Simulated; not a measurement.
{"material": "amorphous SiO₂/largely crystalline HfO₂ with an oxide layer of 75% Zr and 25% Ge", "family": "dipole layers between amorphous silica and largely crystalline hafnia", "design": {"dopant": "Zr", "codopant": "Ge", "share": 25}, "added_cations_1e14_per_cm2": {"Ge": 1.81, "Zr": 5.44}, "method": "Learned potentials made this structure. NEP89 quenched the two films, and PET-MAD relaxed them, and then, with every mass set to 25 u, melted the middle of the stack at 5000 K, held it at 3200 K for 4.5 ps, cooled it to 1400 K in 9 ps and then to 100 K, and relaxed it. r²SCAN at 500 eV (PAW, Γ point, dipole correction) then relaxed it for up to 12 steps, towards 0.12 eV/Å. Atoms tagged 0 stayed where the potentials put them, and those tagged 2 moved as one body. The undoped stacks' and crystalline oxides' values were calculated beforehand in the DFT code, with the same PAW files. A threshold shift is the vacuum step of a blank, which is the same stack with a layer of HfO₂, less this stack's.", "check_against_measurements": "This method missed its check: for six elements, differences between mean shifts were 0.32 V off, where 0.25 was allowed and predicting no change gives 0.44. That supports a large change's direction, and not its size. The other quantities are unchecked. No measured shift was compared for Ge. No measured shift was compared for Zr.", "limits": "There is no silicon channel, gate metal or fixed charge, and the layer was put at the interface by hand. The potentials have no explicit long-range electrostatics. PET-MAD's energies favour large dipoles more than r²SCAN's do, so it probably exaggerates differences between layers. The slab's free faces can set its gap. The melt's height is fixed by an assumed volume for each oxide, which the added thickness mostly repeats.", "note": "This is one small glass. Its step scatters from glass to glass by 0.6 to 1.2 V, depending on the layer, so only the mean of many is a prediction. A state's shares are as the DFT code divides it among the atoms, and another division would give other shares.", "zero_of_the_shifts": "The blank only adds HfO₂ to HfO₂, which should shift nothing, yet its vacuum step lies 0.26 ± 0.05 V from that of the stack with no layer, for an unknown cause. So the zero of these shifts is unsure by about that much, and those from the blank were mostly more negative than the measured ones. This layer's mean shift is negative from the blank and positive from the stack with no layer, so the calculation doesn't show which way it moves a threshold.", "threshold_shift_of_all_cells_V": {"mean": -0.097, "standard_error": 0.07, "cells": 127, "mean_from_the_stack_with_no_layer": 0.168}, "r2SCAN": {"vacuum_step_hafnia_less_silica_eV": -1.764, "slab_gap_eV": 4.329, "highest_filled_state_shares": {"Si": 0.0, "O": 0.95, "Hf": 0.04, "Zr": 0.0, "Ge": 0.0}, "lowest_empty_state_shares": {"Si": 0.01, "O": 0.36, "Hf": 0.04, "Zr": 0.58, "Ge": 0.01}, "threshold_shift_V": -0.541, "largest_force_left_eV_per_angstrom": 0.099, "dopants": {"Ge": {"effective_coordination_number": 3.94, "oxygen_bond_angstrom": 1.757, "share_of_its_oxygens_on_Si": 0.0, "share_of_its_oxygens_on_Hf": 0.43}, "Zr": {"effective_coordination_number": 4.77, "oxygen_bond_angstrom": 2.052, "share_of_its_oxygens_on_Si": 0.3, "share_of_its_oxygens_on_Hf": 0.43}}, "Si_O_Si_bridges": 45, "oxygens_on_one_Si": 6, "O_O_bonds": 0}, "structure_from_the_learned_potentials": {"cell_angstrom": [10.5, 10.5, 29.0], "elements": "Si O Si Si Si O O Si O O Si O O O O O Si O Si O O O O Si O Si Si O O O O Si O O O Si Si Si O O O Si Si Si Si O Si O O O O O O Si O O Si O O O O O O O O O Si O O Si O O Hf Hf O O O O Hf O Hf O O O O O O O Hf O O O O Hf Hf O O O Hf Hf O O Hf Hf O O O Hf O O O O O O O Hf Hf O Hf O O O O O O O O Hf O Hf O Hf Hf O O Hf O Hf O Hf O Hf Hf O O Zr O O O O O O O Zr Zr O O O O O Zr O O O Ge Ge Zr Zr", "tags": "000101000001100001110101011000110100001110110110101011000011010011101011212221211122111211212222122122212211221122212211112211121211211221221111111111111111111111111111", "positions_angstrom": [[4.517, 4.554, 6.087], [3.075, 4.313, 6.781], [4.161, 9.939, 6.105], [0.87, 9.876, 11.569], [8.043, 7.101, 6.17], [4.126, 0.868, 10.162], [4.951, 3.144, 5.431], [3.866, 0.668, 8.585], [1.1, 3.578, 8.447], [8.564, 9.489, 8.536], [5.426, 1.963, 6.448], [7.721, 0.321, 13.019], [9.622, 6.829, 12.839], [9.339, 2.092, 8.176], [1.422, 2.11, 6.34], [8.844, 5.83, 5.574], [1.598, 0.598, 6.921], [8.84, 2.434, 18.485], [3.326, 0.94, 11.588], [8.026, 0.645, 10.444], [9.036, 8.365, 6.232], [6.917, 7.089, 12.149], [6.899, 2.22, 7.013], [6.832, 4.055, 12.551], [2.257, 0.732, 8.399], [8.364, 7.737, 12.409], [8.883, 9.812, 10.066], [7.51, 6.721, 7.668], [4.508, 1.939, 7.802], [8.569, 0.456, 6.279], [4.412, 7.463, 11.593], [3.43, 8.557, 12.355], [5.689, 4.797, 7.194], [0.784, 3.836, 12.374], [2.621, 10.382, 5.885], [6.006, 6.187, 7.966], [9.541, 4.578, 6.289], [8.461, 1.982, 6.794], [8.454, 4.434, 12.452], [5.817, 6.359, 9.588], [1.73, 0.722, 11.462], [9.264, 9.726, 7.069], [2.249, 3.45, 13.042], [5.697, 6.498, 11.217], [1.624, 3.633, 6.894], [3.304, 2.428, 12.268], [7.9, 1.419, 11.859], [5.227, 0.574, 5.633], [7.215, 5.29, 20.109], [0.638, 4.596, 6.03], [9.361, 2.049, 12.229], [5.017, 7.252, 7.246], [9.442, 0.531, 15.03], [9.026, 10.19, 13.751], [9.304, 4.631, 7.923], [4.519, 5.859, 5.096], [5.155, 7.275, 5.619], [0.322, 10.137, 7.113], [8.484, 8.633, 11.084], [3.921, 1.889, 16.214], [6.736, 7.377, 5.235], [5.76, 4.946, 11.702], [4.384, 8.617, 5.198], [4.37, 9.854, 7.744], [10.486, 9.907, 10.219], [9.709, 3.744, 10.318], [9.757, 3.588, 11.916], [8.979, 3.137, 5.772], [3.951, 10.115, 12.34], [10.008, 3.449, 8.808], [1.894, 2.904, 14.507], [10.358, 9.892, 12.845], [3.699, 2.853, 22.383], [1.945, 6.355, 19.725], [8.942, 1.442, 21.898], [3.701, 1.481, 23.858], [1.952, 3.971, 22.081], [1.979, 10.152, 17.462], [0.2, 2.857, 22.379], [7.144, 2.518, 20.294], [5.353, 1.3, 19.759], [1.401, 6.706, 15.097], [5.447, 1.443, 21.897], [3.697, 6.741, 23.829], [4.892, 9.928, 15.078], [0.173, 7.855, 20.164], [5.172, 10.474, 17.91], [1.954, 9.228, 22.069], [5.551, 6.442, 19.754], [5.432, 2.776, 18.382], [7.199, 4.302, 23.902], [7.59, 3.514, 16.576], [3.696, 4.299, 23.904], [0.202, 8.111, 22.35], [5.447, 5.449, 23.467], [8.948, 3.968, 22.087], [8.472, 6.012, 15.53], [3.705, 9.537, 23.888], [8.952, 0.187, 23.475], [0.137, 9.004, 18.318], [5.447, 3.969, 22.092], [0.201, 4.301, 23.896], [7.202, 8.108, 22.354], [3.707, 3.937, 18.005], [0.198, 6.741, 23.821], [5.445, 6.696, 21.875], [3.67, 2.538, 20.282], [9.017, 6.423, 19.794], [5.456, 9.226, 22.072], [1.952, 6.701, 21.871], [3.589, 0.012, 19.863], [6.027, 5.347, 17.823], [7.196, 1.483, 23.859], [0.204, 9.539, 23.888], [0.201, 1.482, 23.849], [8.893, 1.024, 19.842], [3.703, 8.109, 22.351], [7.196, 6.741, 23.83], [7.261, 3.855, 18.646], [3.606, 7.77, 20.226], [3.854, 5.306, 19.533], [0.092, 2.581, 16.682], [8.943, 6.698, 21.872], [7.206, 9.538, 23.893], [7.28, 7.831, 20.197], [9.048, 4.97, 18.312], [7.09, 0.04, 19.779], [1.951, 5.449, 23.46], [5.427, 8.005, 18.528], [7.197, 2.855, 22.384], [0.289, 2.577, 20.184], [7.248, 8.992, 18.386], [8.949, 5.449, 23.462], [2.192, 2.442, 18.136], [6.845, 1.088, 16.082], [5.454, 0.187, 23.476], [1.955, 1.445, 21.896], [0.196, 3.79, 18.501], [8.952, 9.226, 22.07], [1.955, 0.187, 23.474], [3.77, 8.088, 16.541], [2.003, 1.286, 19.805], [3.622, 8.959, 18.533], [3.878, 4.767, 16.217], [6.888, 8.522, 16.451], [2.018, 8.86, 15.637], [0.036, 8.615, 16.155], [8.899, 10.417, 17.926], [8.947, 7.821, 18.277], [6.405, 4.149, 14.095], [0.278, 0.048, 19.694], [6.751, 2.545, 11.9], [1.923, 8.628, 11.679], [6.716, 5.148, 15.785], [9.88, 7.106, 14.848], [5.384, 6.739, 14.917], [3.035, 4.864, 13.216], [0.248, 5.29, 20.09], [1.808, 4.954, 18.135], [1.904, 0.078, 14.802], [3.31, 5.998, 14.76], [3.234, 8.044, 13.89], [8.437, 8.625, 13.898], [1.856, 7.797, 18.28], [5.359, 8.332, 15.683], [5.191, 0.719, 16.262], [8.673, 1.655, 16.514], [1.87, 1.655, 16.01]]}, "structure_after_r2SCAN": {"cell_angstrom": [10.5, 10.5, 29.0], "elements": "Si O Si Si Si O O Si O O Si O O O O O Si O Si O O O O Si O Si Si O O O O Si O O O Si Si Si O O O Si Si Si Si O Si O O O O O O Si O O Si O O O O O O O O O Si O O Si O O Hf Hf O O O O Hf O Hf O O O O O O O Hf O O O O Hf Hf O O O Hf Hf O O Hf Hf O O O Hf O O O O O O O Hf Hf O Hf O O O O O O O O Hf O Hf O Hf Hf O O Hf O Hf O Hf O Hf Hf O O Zr O O O O O O O Zr Zr O O O O O Zr O O O Ge Ge Zr Zr", "tags": "000101000001100001110101011000110100001110110110101011000011010011101011212221211122111211212222122122212211221122212211112211121211211221221111111111111111111111111111", "positions_angstrom": [[4.517, 4.554, 6.087], [3.075, 4.313, 6.781], [4.161, 9.939, 6.105], [0.938, 9.443, 11.522], [8.043, 7.101, 6.17], [4.17, 0.679, 10.164], [4.951, 3.144, 5.431], [3.866, 0.668, 8.585], [1.1, 3.578, 8.447], [8.564, 9.489, 8.536], [5.426, 1.963, 6.448], [7.846, -0.012, 13.123], [9.708, 6.425, 12.708], [9.339, 2.092, 8.176], [1.422, 2.11, 6.34], [8.844, 5.83, 5.574], [1.598, 0.598, 6.921], [8.848, 1.778, 18.457], [3.378, 0.543, 11.58], [8.093, 0.289, 10.556], [9.036, 8.365, 6.232], [6.971, 6.719, 12.154], [6.899, 2.22, 7.013], [6.866, 3.688, 12.555], [2.257, 0.732, 8.399], [8.437, 7.343, 12.332], [8.932, 9.495, 10.076], [7.51, 6.721, 7.668], [4.508, 1.939, 7.802], [8.569, 0.456, 6.279], [4.448, 7.042, 11.622], [3.467, 8.132, 12.357], [5.689, 4.797, 7.194], [0.842, 3.474, 12.407], [2.621, 10.382, 5.885], [6.006, 6.187, 7.966], [9.541, 4.578, 6.289], [8.461, 1.982, 6.794], [8.486, 4.067, 12.53], [5.858, 6.185, 9.588], [1.795, 0.286, 11.402], [9.264, 9.726, 7.069], [2.276, 3.004, 13.086], [5.758, 6.149, 11.212], [1.624, 3.633, 6.894], [3.324, 1.975, 12.345], [7.989, 1.075, 11.942], [5.227, 0.574, 5.633], [7.233, 4.572, 20.11], [0.638, 4.596, 6.03], [9.453, 1.739, 12.191], [5.017, 7.252, 7.246], [9.586, -0.034, 15.074], [9.126, 9.724, 13.751], [9.304, 4.631, 7.923], [4.519, 5.859, 5.096], [5.155, 7.275, 5.619], [0.322, 10.137, 7.113], [8.499, 8.246, 11.003], [3.89, 1.365, 16.255], [6.736, 7.377, 5.235], [5.864, 4.577, 11.622], [4.384, 8.617, 5.198], [4.37, 9.854, 7.744], [10.543, 9.464, 10.183], [9.743, 3.632, 10.35], [9.808, 3.296, 11.922], [8.979, 3.137, 5.772], [4.005, 9.687, 12.273], [10.008, 3.449, 8.808], [1.883, 2.416, 14.53], [10.411, 9.482, 12.784], [3.721, 2.086, 22.347], [1.979, 5.653, 19.68], [8.965, 0.675, 21.862], [3.724, 0.713, 23.822], [1.974, 3.204, 22.045], [2.012, 9.506, 17.448], [0.223, 2.089, 22.343], [7.167, 1.801, 20.249], [5.375, 0.631, 19.72], [1.482, 6.17, 15.03], [5.47, 0.675, 21.861], [3.719, 5.973, 23.793], [4.882, 9.413, 15.087], [0.21, 7.12, 20.12], [5.128, 9.89, 17.892], [1.976, 8.46, 22.033], [5.583, 5.763, 19.694], [5.457, 2.164, 18.363], [7.222, 3.534, 23.866], [7.648, 2.95, 16.513], [3.718, 3.531, 23.868], [0.225, 7.343, 22.314], [5.47, 4.682, 23.431], [8.97, 3.2, 22.051], [8.606, 5.462, 15.453], [3.728, 8.769, 23.852], [8.975, -0.581, 23.439], [0.176, 8.32, 18.278], [5.47, 3.201, 22.056], [0.224, 3.534, 23.86], [7.225, 7.34, 22.318], [3.681, 3.234, 17.938], [0.221, 5.973, 23.785], [5.467, 5.928, 21.839], [3.68, 1.817, 20.234], [9.045, 5.726, 19.761], [5.479, 8.458, 22.036], [1.974, 5.933, 21.835], [3.602, -0.702, 19.87], [6.167, 4.811, 17.8], [7.219, 0.715, 23.823], [0.226, 8.771, 23.852], [0.224, 0.714, 23.813], [8.914, 0.339, 19.796], [3.726, 7.341, 22.315], [7.219, 5.974, 23.794], [7.28, 3.203, 18.617], [3.641, 7.03, 20.186], [3.904, 4.599, 19.451], [0.08, 2.005, 16.654], [8.966, 5.93, 21.836], [7.228, 8.77, 23.857], [7.326, 7.105, 20.149], [9.08, 4.302, 18.295], [7.109, -0.658, 19.735], [1.973, 4.682, 23.424], [5.47, 7.394, 18.524], [7.219, 2.087, 22.349], [0.287, 1.839, 20.162], [7.318, 8.315, 18.359], [8.972, 4.681, 23.426], [2.137, 1.768, 18.123], [6.838, 0.529, 16.115], [5.477, -0.581, 23.44], [1.978, 0.677, 21.86], [0.218, 3.113, 18.513], [8.974, 8.458, 22.034], [1.977, -0.581, 23.438], [3.824, 7.492, 16.508], [2.015, 0.561, 19.769], [3.651, 8.284, 18.526], [3.918, 4.233, 16.246], [6.926, 7.959, 16.414], [2.078, 8.316, 15.613], [0.093, 8.021, 16.113], [8.936, 9.758, 17.901], [8.994, 7.143, 18.233], [6.374, 3.756, 14.078], [0.3, -0.668, 19.665], [6.809, 2.162, 11.964], [1.972, 8.19, 11.664], [6.841, 4.644, 15.791], [9.985, 6.564, 14.739], [5.458, 6.226, 14.876], [3.124, 4.376, 13.261], [0.283, 4.571, 20.077], [1.817, 4.28, 18.098], [1.918, -0.476, 14.763], [3.422, 5.493, 14.796], [3.282, 7.595, 13.884], [8.521, 8.177, 13.84], [1.9, 7.123, 18.249], [5.398, 7.814, 15.64], [5.172, 0.19, 16.284], [8.684, 1.06, 16.493], [1.823, 1.087, 15.964]]}, "run_times": ["melt and quench of 2 cells with the learned potential PET-MAD, 64 runs (168 atoms): 2,061 to 4,903 s each on 4 vCPUs (AMD EPYC, Intel Xeon).", "r²SCAN relaxation, 128 runs (168 atoms): 101 to 600 s each on 16 vCPUs (AMD EPYC, Intel Xeon).", "HSE06 single point, 4 runs (168 atoms): 434 to 776 s each on 16 vCPUs (AMD EPYC, Intel Xeon)."]}